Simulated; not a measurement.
{"material": "amorphous LaTaO₄ on monolayer MoSe₂", "family": "amorphous insulators on monolayer channels", "design": {"channel": "MoSe2", "host": "La", "guest": "Ta", "share": 0.5, "nitrogen": 0}, "what": "one periodic stack of amorphous LaTaO₄ and monolayer MoSe₂, with two interfaces", "formula": "La19Mo12Ta19H8O80Se24", "method": "A stack is periodic, with one perfect trigonal prismatic sheet of 12 formula units between the two faces of a film of the insulator. The film was melted and quenched alone by the learned potential PET-MAD, with every mass set to 25 u, and four hydrogens on each face, which extra anions balance (two H₂O in an oxide). Restraints kept it within 21 Å, the anions apart, and each hydrogen on an anion near its face. That potential, with D3's dispersion, laid the sheet on the film and set the stack's height. Then r²SCAN+rVV10 relaxed its atoms for up to about eight steps at Γ, and r²SCAN at one other k-point lined up the sheet and the film's middle by the potentials at their atoms. The insulator's edges are medians over 6 cells of the glass alone, which PET-MAD quenched and r²SCAN relaxed. They are from PBE0 with 1/ε∞ of exact exchange, in one snapshot of PET-MAD's zero-point and 300 K vibrations. The sheet is cut from the 2H crystal, as r²SCAN+rVV10 relaxes that. Its edges are the free sheet's in HSE06, each moved as spin–orbit coupling moves r²SCAN's. The code is our DFT code, but for the crystal, the spin–orbit shifts and the glass's ε∞, which are VASP's.", "check_against_measurements": {"summary": "This method failed its check, against 20 barriers for holes by photoemission on MoS₂ and WS₂ of one or more layers. A change of insulator was 1.31 eV off (root mean square), where 0.5 was allowed and predicting no change gives 1.28. The values were 1.0 eV off, and the worst, one each of TiO₂ and ZnO, 2.5 eV. Three changes of channel on silica were 0.95 eV off, against 0.57. Six conduction edges by internal photoemission were from 0.4 eV too low to 1.4 eV too high. These figures are from before hydrogen was tethered to the anions in the melt. The channel's gap, which the barrier for electrons subtracts, is unchecked, as are the density, the permittivity and the bonds.", "properties": {}}, "caveats": ["The barriers rest on the dipoles of the film's faces, which the potential and the assumed amount of hydrogen set, and the standard errors leave that out. The potential feels no long-range field, and nothing keeps a film unpolarised. So a stack's barriers are for the film's middle, between faces whose own can differ by 2 eV. An insulator that is grown on a sheet may meet it quite differently, and its screening of the sheet's gap isn't included.", "A stack has a gap if r²SCAN gives it over 0.3 eV at its one k-point. The others are averaged in, and the mean is unsound if they are the majority.", "By our own rule, a cell is partly crystallised if its cations' strongest Bragg peak is over half a perfect crystal's. Glassy ones have 0.15 to 0.4 of it, and some lie between.", "The hybrid's gaps of these glasses can miss those of real films by about 2 eV either way. Silica's is 9.9 eV against a measured 8.9 (Afanas'ev and Stesmans, 2000).", "The quick quench leaves defects in some films, such as molecules of water, or silicon with under four anions."], "this_stack": {"electron_barrier_ev": 2.717, "hole_barrier_ev": 1.284, "r2scan_gap_at_one_k_point_ev": 1.792}, "mean_of_all_stacks": {"electron_barrier_ev": 2.312, "hole_barrier_ev": 1.686, "percent_with_a_gap": 100.0}, "partly_crystallised": false, "strongest_bragg_peak_of_the_cations": 0.236, "closest_pair_across_without_hydrogen": {"atoms": "Se–O", "angstrom": 2.94}, "hydrogens_on_no_anion": 0, "oxygens_with_two_or_more_hydrogens": 0, "quench_ps": 15.0, "structure_from_learned_potential": {"lattice_angstrom": [[11.46, 0.0, 0.0], [-5.73, 9.924, 0.0], [0.0, 0.0, 24.868]], "sites_fractional": [["Mo", 0.1693, 0.6528, 0.073], ["Se", 0.8373, 0.3194, 0.0063], ["Se", 0.8367, 0.3191, 0.1394], ["Mo", 0.3363, 0.9865, 0.0722], ["Se", 0.0021, 0.654, 0.0073], ["Se", 0.0025, 0.6521, 0.1397], ["Mo", 0.1695, 0.1528, 0.0724], ["Se", 0.8385, 0.8214, 0.0078], ["Se", 0.8365, 0.8196, 0.1401], ["Mo", 0.3373, 0.4878, 0.0716], ["Se", 0.0029, 0.1522, 0.006], ["Se", 0.0047, 0.1537, 0.1397], ["Mo", 0.5053, 0.8206, 0.0724], ["Se", 0.1687, 0.4853, 0.0063], ["Se", 0.1699, 0.4865, 0.1385], ["Mo", 0.5041, 0.3205, 0.072], ["Se", 0.1691, 0.9855, 0.0059], ["Se", 0.1699, 0.9861, 0.1389], ["Mo", 0.6709, 0.6539, 0.073], ["Se", 0.3368, 0.3196, 0.0053], ["Se", 0.3376, 0.3223, 0.1374], ["Mo", 0.8373, 0.9871, 0.0733], ["Se", 0.5053, 0.6542, 0.0056], ["Se", 0.5028, 0.6528, 0.1387], ["Mo", 0.6716, 0.1526, 0.0724], ["Se", 0.3373, 0.8199, 0.0065], ["Se", 0.3376, 0.8204, 0.1388], ["Mo", 0.8368, 0.4852, 0.0728], ["Se", 0.5039, 0.1529, 0.0056], ["Se", 0.5044, 0.1537, 0.1382], ["Mo", 0.0034, 0.8201, 0.0735], ["Se", 0.6712, 0.4875, 0.0062], ["Se", 0.6703, 0.4861, 0.1391], ["Mo", 0.0025, 0.3182, 0.0728], ["Se", 0.6713, 0.9863, 0.0057], ["Se", 0.6699, 0.9863, 0.1392], ["O", 0.7852, 0.764, 0.8887], ["O", 0.3352, 0.8987, 0.6762], ["O", 0.6155, 0.7887, 0.257], ["Ta", 0.7232, 0.6143, 0.5353], ["O", 0.7765, 0.6456, 0.684], ["La", 0.947, 0.8295, 0.8181], ["O", 0.1087, 0.7865, 0.8455], ["La", 0.8094, 0.808, 0.4098], ["Ta", 0.345, 0.3155, 0.27], ["O", 0.5472, 0.7768, 0.8776], ["O", 0.9007, 0.7245, 0.505], ["La", 0.9345, 0.4453, 0.3825], ["O", 0.0337, 0.3599, 0.3241], ["O", 0.6087, 0.3597, 0.8656], ["O", 0.1236, 0.184, 0.2927], ["Ta", 0.9661, 0.7501, 0.6747], ["Ta", 0.4129, 0.5097, 0.6231], ["La", 0.2514, 0.1937, 0.5709], ["Ta", 0.0889, 0.8181, 0.3422], ["La", 0.7095, 0.8173, 0.6802], ["O", 0.8479, 0.087, 0.6895], ["O", 0.797, 0.4323, 0.4592], ["Ta", 0.0412, 0.4598, 0.6773], ["Ta", 0.2575, 0.4452, 0.4787], ["O", 0.7208, 0.968, 0.5983], ["Ta", 0.948, 0.1606, 0.4698], ["O", 0.3044, 0.4533, 0.2536], ["O", 0.5226, 0.9388, 0.4603], ["La", 0.0954, 0.1476, 0.704], ["O", 0.0338, 0.1607, 0.6095], ["O", 0.3126, 0.3743, 0.4268], ["O", 0.863, 0.3067, 0.6309], ["O", 0.0651, 0.8043, 0.7378], ["O", 0.9235, 0.8012, 0.3305], ["O", 0.7685, 0.9, 0.777], ["O", 0.6644, 0.6968, 0.4813], ["O", 0.4892, 0.3981, 0.6149], ["O", 0.9332, 0.5373, 0.6884], ["O", 0.1448, 0.7965, 0.2745], ["O", 0.5741, 0.4487, 0.5055], ["La", 0.2586, 0.7358, 0.6066], ["O", 0.792, 0.5884, 0.8149], ["La", 0.5722, 0.5567, 0.8696], ["O", 0.5584, 0.1866, 0.6676], ["O", 0.538, 0.4279, 0.2677], ["O", 0.0269, 0.1062, 0.3951], ["O", 0.5477, 0.2843, 0.4019], ["La", 0.1569, 0.6526, 0.8913], ["O", 0.2651, 0.114, 0.6589], ["O", 0.2018, 0.614, 0.6978], ["O", 0.7477, 0.2251, 0.8712], ["O", 0.4551, 0.7802, 0.7545], ["O", 0.7545, 0.4149, 0.3291], ["O", 0.1651, 0.9668, 0.5382], ["O", 0.0748, 0.4029, 0.4651], ["La", 0.256, 0.7951, 0.7706], ["Ta", 0.6104, 0.3253, 0.4726], ["La", 0.3474, 0.7738, 0.4059], ["O", 0.7768, 0.4981, 0.5735], ["O", 0.3603, 0.6304, 0.4662], ["O", 0.0367, 0.3339, 0.7275], ["O", 0.2178, 0.6023, 0.8148], ["O", 0.2572, 0.3961, 0.6597], ["O", 0.3801, 0.2941, 0.341], ["O", 0.653, 0.5768, 0.3725], ["O", 0.8153, 0.0619, 0.302], ["La", 0.4926, 0.1143, 0.8522], ["O", 0.6791, 0.6956, 0.588], ["Ta", 0.448, 0.0241, 0.5005], ["La", 0.6971, 0.4162, 0.6617], ["O", 0.9345, 0.486, 0.8797], ["Ta", 0.5974, 0.4178, 0.3409], ["O", 0.1052, 0.6793, 0.3798], ["Ta", 0.863, 0.1398, 0.6167], ["Ta", 0.2184, 0.2305, 0.8316], ["O", 0.6206, 0.0142, 0.8084], ["O", 0.2821, 0.2842, 0.7612], ["Ta", 0.6202, 0.9154, 0.3065], ["Ta", 0.3885, 0.0737, 0.6919], ["O", 0.4047, 0.1756, 0.4936], ["La", 0.3493, 0.9805, 0.2613], ["O", 0.3734, 0.8789, 0.8732], ["Ta", 0.7843, 0.4284, 0.8356], ["O", 0.8785, 0.2082, 0.4035], ["O", 0.3306, 0.4156, 0.8527], ["O", 0.1027, 0.499, 0.604], ["O", 0.6278, 0.1879, 0.5077], ["O", 0.5986, 0.0646, 0.2677], ["O", 0.4359, 0.8614, 0.3193], ["Ta", 0.591, 0.8311, 0.8065], ["La", 0.2514, 0.1431, 0.4159], ["O", 0.4236, 0.6712, 0.5881], ["O", 0.3841, 0.061, 0.7662], ["La", 0.8464, 0.1645, 0.7911], ["O", 0.0553, 0.745, 0.6138], ["Ta", 0.9705, 0.1827, 0.3395], ["Ta", 0.0941, 0.823, 0.4931], ["O", 0.2878, 0.9173, 0.4558], ["O", 0.2981, 0.1463, 0.8657], ["O", 0.1267, 0.683, 0.5119], ["O", 0.948, 0.9043, 0.6695], ["O", 0.0545, 0.2499, 0.8569], ["O", 0.121, 0.1952, 0.4925], ["O", 0.7765, 0.332, 0.7736], ["O", 0.6419, 0.8595, 0.3721], ["La", 0.3336, 0.5254, 0.7581], ["O", 0.0564, 0.8773, 0.4241], ["La", 0.9405, 0.4457, 0.5401], ["O", 0.5035, 0.6091, 0.6834], ["O", 0.8307, 0.9796, 0.4759], ["O", 0.0563, 0.0757, 0.7961], ["O", 0.3207, 0.1619, 0.2371], ["O", 0.2452, 0.9948, 0.3436], ["O", 0.4296, 0.9378, 0.5631], ["O", 0.3099, 0.4186, 0.5472], ["O", 0.5581, 0.6397, 0.7927], ["La", 0.5912, 0.823, 0.5281], ["O", 0.8885, 0.2092, 0.5327], ["H", 0.615, 0.7063, 0.2642], ["H", 0.1086, 0.0938, 0.2874], ["H", 0.2821, 0.4918, 0.2235], ["H", 0.6783, 0.14, 0.253], ["H", 0.0829, 0.3348, 0.8743], ["H", 0.4407, 0.8517, 0.8811], ["H", 0.7923, 0.2514, 0.9055], ["H", 0.7561, 0.8223, 0.9043]]}, "structure_after_r2scan": {"lattice_angstrom": [[11.46, 0.0, 0.0], [-5.73, 9.924, 0.0], [0.0, 0.0, 24.868]], "sites_fractional": [["Mo", 0.1747, 0.6484, 0.0746], ["Se", 0.843, 0.3151, 0.0075], ["Se", 0.8425, 0.3144, 0.141], ["Mo", 0.3423, 0.9826, 0.074], ["Se", 0.0076, 0.6498, 0.0083], ["Se", 0.008, 0.6475, 0.1419], ["Mo", 0.1768, 0.1494, 0.074], ["Se", 0.8449, 0.8173, 0.0085], ["Se", 0.8424, 0.8154, 0.1421], ["Mo", 0.3435, 0.4843, 0.0727], ["Se", 0.0094, 0.148, 0.0072], ["Se", 0.0108, 0.1496, 0.1415], ["Mo", 0.5114, 0.8157, 0.0739], ["Se", 0.1745, 0.4818, 0.0068], ["Se", 0.1764, 0.4821, 0.1405], ["Mo", 0.5103, 0.3168, 0.0733], ["Se", 0.1754, 0.9818, 0.007], ["Se", 0.1754, 0.9821, 0.141], ["Mo", 0.6771, 0.6493, 0.0743], ["Se", 0.343, 0.3159, 0.0061], ["Se", 0.3446, 0.3204, 0.1389], ["Mo", 0.8435, 0.9827, 0.0749], ["Se", 0.5121, 0.6502, 0.0063], ["Se", 0.5088, 0.6477, 0.1404], ["Mo", 0.6763, 0.1477, 0.0737], ["Se", 0.3432, 0.8154, 0.0081], ["Se", 0.3438, 0.8153, 0.1409], ["Mo", 0.8423, 0.4816, 0.0742], ["Se", 0.5093, 0.1484, 0.0066], ["Se", 0.5109, 0.1504, 0.1401], ["Mo", 0.0097, 0.8159, 0.0752], ["Se", 0.6776, 0.4836, 0.0066], ["Se", 0.6764, 0.4821, 0.1409], ["Mo", 0.0093, 0.3148, 0.0741], ["Se", 0.6777, 0.9819, 0.0067], ["Se", 0.6764, 0.9824, 0.1412], ["O", 0.7828, 0.7722, 0.8923], ["O", 0.3341, 0.9042, 0.6769], ["O", 0.6198, 0.7896, 0.2535], ["Ta", 0.7219, 0.6198, 0.5319], ["O", 0.7687, 0.6458, 0.6833], ["La", 0.9461, 0.8324, 0.8211], ["O", 0.1078, 0.7871, 0.8474], ["La", 0.8125, 0.8112, 0.4092], ["Ta", 0.349, 0.3158, 0.2672], ["O", 0.5473, 0.7774, 0.879], ["O", 0.899, 0.7331, 0.5015], ["La", 0.9368, 0.4439, 0.3791], ["O", 0.0373, 0.359, 0.3195], ["O", 0.6081, 0.3587, 0.8706], ["O", 0.1244, 0.1856, 0.2875], ["Ta", 0.9591, 0.7495, 0.676], ["Ta", 0.4105, 0.5129, 0.6213], ["La", 0.2495, 0.1973, 0.5706], ["Ta", 0.0899, 0.8197, 0.3408], ["La", 0.7053, 0.8204, 0.6799], ["O", 0.8454, 0.0898, 0.6884], ["O", 0.799, 0.431, 0.4556], ["Ta", 0.0359, 0.462, 0.6764], ["Ta", 0.2562, 0.4439, 0.4752], ["O", 0.7188, 0.9685, 0.5972], ["Ta", 0.9491, 0.1645, 0.467], ["O", 0.2914, 0.4446, 0.2542], ["O", 0.5259, 0.9457, 0.4586], ["La", 0.0911, 0.1484, 0.7037], ["O", 0.0318, 0.1608, 0.6085], ["O", 0.3155, 0.3765, 0.4232], ["O", 0.8616, 0.3084, 0.6286], ["O", 0.0551, 0.8006, 0.7401], ["O", 0.9256, 0.8045, 0.3286], ["O", 0.7633, 0.901, 0.7772], ["O", 0.6598, 0.7004, 0.4788], ["O", 0.4863, 0.4001, 0.612], ["O", 0.9258, 0.5373, 0.6876], ["O", 0.1439, 0.7993, 0.2719], ["O", 0.5757, 0.454, 0.501], ["La", 0.2548, 0.7411, 0.607], ["O", 0.7902, 0.5878, 0.8221], ["La", 0.573, 0.558, 0.8687], ["O", 0.5579, 0.1916, 0.6719], ["O", 0.5394, 0.4353, 0.2658], ["O", 0.0303, 0.1081, 0.3917], ["O", 0.5472, 0.283, 0.4004], ["La", 0.1599, 0.6554, 0.8929], ["O", 0.263, 0.1182, 0.6589], ["O", 0.1962, 0.6161, 0.6984], ["O", 0.7492, 0.2261, 0.8751], ["O", 0.452, 0.782, 0.7548], ["O", 0.7513, 0.4032, 0.3249], ["O", 0.1648, 0.9712, 0.5363], ["O", 0.0724, 0.402, 0.4614], ["La", 0.251, 0.7965, 0.7704], ["Ta", 0.6124, 0.3283, 0.471], ["La", 0.3542, 0.7807, 0.4034], ["O", 0.7741, 0.4996, 0.5685], ["O", 0.3551, 0.6305, 0.4632], ["O", 0.0348, 0.3367, 0.7264], ["O", 0.2154, 0.6046, 0.8163], ["O", 0.2543, 0.3964, 0.6567], ["O", 0.3835, 0.29, 0.3375], ["O", 0.6625, 0.574, 0.3718], ["O", 0.8159, 0.0569, 0.299], ["La", 0.491, 0.1161, 0.8525], ["O", 0.6731, 0.6947, 0.5859], ["Ta", 0.4491, 0.028, 0.4995], ["La", 0.691, 0.4186, 0.6565], ["O", 0.9342, 0.4883, 0.8888], ["Ta", 0.6003, 0.4156, 0.339], ["O", 0.1056, 0.6792, 0.377], ["Ta", 0.8613, 0.1408, 0.6154], ["Ta", 0.2164, 0.2331, 0.8317], ["O", 0.6178, 0.0161, 0.8099], ["O", 0.28, 0.2855, 0.7611], ["Ta", 0.6207, 0.9126, 0.3041], ["Ta", 0.3853, 0.0784, 0.6935], ["O", 0.4052, 0.179, 0.4919], ["La", 0.3506, 0.9788, 0.2605], ["O", 0.3751, 0.8828, 0.877], ["Ta", 0.7863, 0.4282, 0.8425], ["O", 0.8793, 0.2083, 0.3993], ["O", 0.3298, 0.4178, 0.8532], ["O", 0.1009, 0.5045, 0.6036], ["O", 0.628, 0.1927, 0.509], ["O", 0.5996, 0.0704, 0.2732], ["O", 0.4328, 0.852, 0.3141], ["Ta", 0.5868, 0.8323, 0.8073], ["La", 0.2549, 0.1448, 0.4147], ["O", 0.4189, 0.674, 0.5873], ["O", 0.3748, 0.0602, 0.7678], ["La", 0.8459, 0.1667, 0.7917], ["O", 0.052, 0.7504, 0.6154], ["Ta", 0.971, 0.1808, 0.3362], ["Ta", 0.0943, 0.8264, 0.4917], ["O", 0.2876, 0.9179, 0.4554], ["O", 0.2945, 0.1479, 0.8665], ["O", 0.1212, 0.6844, 0.5121], ["O", 0.9431, 0.9052, 0.6715], ["O", 0.055, 0.2571, 0.8572], ["O", 0.1231, 0.2008, 0.4896], ["O", 0.7827, 0.337, 0.7797], ["O", 0.6366, 0.8563, 0.3701], ["La", 0.3289, 0.5265, 0.7571], ["O", 0.0585, 0.8784, 0.4214], ["La", 0.9407, 0.4461, 0.5384], ["O", 0.4987, 0.6094, 0.6825], ["O", 0.8324, 0.9833, 0.4728], ["O", 0.0512, 0.0784, 0.7972], ["O", 0.3236, 0.1607, 0.2349], ["O", 0.2527, 0.9927, 0.3428], ["O", 0.4295, 0.939, 0.5615], ["O", 0.3108, 0.4234, 0.544], ["O", 0.5557, 0.6419, 0.7926], ["La", 0.5872, 0.8247, 0.5275], ["O", 0.8888, 0.2092, 0.5305], ["H", 0.6056, 0.7001, 0.2595], ["H", 0.107, 0.0954, 0.2799], ["H", 0.2034, 0.4363, 0.2559], ["H", 0.6801, 0.1546, 0.2657], ["H", 0.0874, 0.3453, 0.8726], ["H", 0.4418, 0.8547, 0.8845], ["H", 0.8004, 0.2522, 0.9079], ["H", 0.7381, 0.8226, 0.9012]]}, "definitions": "The barrier for holes is the channel's valence edge less the insulator's, and that for electrons is the insulator's conduction edge less the channel's. By our own rule, the glass's valence edge passes over one filled level for every 20 anions, which in oxides usually puts it 0.2 to 0.7 eV under the highest, and with nitrogen can put it further. Its conduction edge passes over up to as many empty levels that are spread over fewer than ten atoms.", "run_times": ["r²SCAN and HSE06 on the channel in our DFT code, 2 runs (3 to 12 atoms): 10 to 58 s each on 16 vCPUs (AMD EPYC).", "melt, quench and vibrations of the glass with PET-MAD, 6 runs (96 atoms): 707 to 2,110 s each on 4 vCPUs (AMD EPYC, Intel Xeon).", "r²SCAN relaxation of the glass in our DFT code, 6 runs (96 atoms): 249 to 568 s each on 16 vCPUs (AMD EPYC).", "levels of the glass in our DFT code, once with HSE06 and twice with dielectric-dependent PBE0, 6 runs (96 atoms): 239 to 573 s each on 16 vCPUs (AMD EPYC, Intel Xeon).", "melt and quench of the film with PET-MAD, 16 runs (126 atoms): 955 to 2,095 s each on 4 vCPUs (AMD EPYC, Intel Xeon).", "relaxation of the sheet on the film with PET-MAD and D3, 16 runs (162 atoms): 455 to 770 s each on 4 vCPUs (AMD EPYC).", "r²SCAN+rVV10 relaxation of the stack in our DFT code, 15 runs (162 atoms): 79 to 463 s each on 16 vCPUs (AMD EPYC, Intel Xeon).", "r²SCAN+rVV10 relaxation of the stack in our DFT code, with no result as it stopped with an error, 2 runs: 568 to 605 s each on 16 vCPUs (AMD EPYC)."]}